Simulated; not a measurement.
{"formula": "CaZnF4", "space_group": "I4_1/a", "property": "point defect", "of": {"defect": "Zn on Ca's site"}, "method": {"name": "r²SCAN supercell at one k-point, searched from several starting structures in PBEsol, relaxed in VASP, given its energies by single points in our DFT code, corrected for its size, and set against HSE06's band edges", "program": "VASP 6.6.1 for the supercells' structures, with our DFT code for their energies, our DFT code for the band edges and the permittivity, and pydefect 0.10.1 for the correction", "known_error": "This sort of defect wasn't checked systematically, but donors' levels deeper than 0.1 eV were 0.4 eV from measured ones on average, and anion vacancies' 0.6 eV, and localised holes were up to 0.8 eV too deep; formation energies were 0.5 eV off for Schottky and Frenkel pairs, nearly all in halides, and a like calculation of neutral oxygen vacancies was 0.8 eV off. All those tests but the oxygen vacancies' had VASP's energies for the supercells, and not our DFT code's. The cells weren't relaxed again in our DFT code, which would usually change the energies only slightly. A capture's relaxation and emission peak are more sensitive to that."}, "notes": ["Charges from +2 to −2 were calculated, in a supercell of 60 atoms whose images lie 10.0 Å apart. There, at one mean-value k-point, away from Γ, VASP relaxed 19 defect structures with PBEsol, and then, with r²SCAN, the best at each charge that the defect held. A relaxation stops, often at its first step in the second functional, once it is predicted to gain under 4 meV more in the first or 8 meV in the second, and that gain is counted. One that runs out of steps may have up to 50 meV left. The size correction (after Kumagai and Oba) uses a static permittivity of 10.9 to 13.0 by axis.", "An electron that might trap itself beside it wasn't sought. Only the nearest neighbours are listed, so longer bonds may be left out. HSE06 often makes so wide a gap too narrow, by a few tenths of an eV or, in the widest, by over 2 eV, so levels may lie further from one edge or both than is given, and one just inside the true gap may be missed. The edges' error also passes into the formation energies of charged states, and of those with a shallow or localised carrier.", "The remaining notes are on the crystal's structure and ground state.", "The gap of a halide in r²SCAN is typically 25 to 35% too narrow, by our tests."], "caution": "Some of these results are doubtful; see the notes after them.", "structure": {"origin_choice": 2, "cell": {"a": 5.256, "c": 10.988}, "sites": [["Ca", "4a", 0, 0.25, 0.125], ["Zn", "4b", 0, 0.25, 0.625], ["F", "16f", 0.1795, 0.0095, 0.2857]], "relaxed_in": "r²SCAN", "starting_structure": "a measured one from the Crystallography Open Database"}, "values": {"host_band_gap_eV": 7.75, "stable_charges": [1, 0], "further_charges_may_be_stable": true, "transition_levels": [{"charges": "+1/0", "above_valence_band_eV": 1.91, "below_conduction_band_eV": 5.84, "kind": "hole localised at the defect"}], "formation_energy_with_fermi_level_at_valence_band_top_eV": {"+1": -1.24, "0": 0.68}, "formation_energy_with_fermi_level_in_mid_gap_eV": 0.68, "growth_for_these_energies": {"favours_the_defect": "most", "chemical_potentials_from_elements_at_0_K_eV": {"Zn": 0.0, "Ca": -4.96}, "in_equilibrium_with": ["the phases into which the crystal would decompose, in its place", "solid CaF₂ from the Materials Project", "solid ZnF₂ from the Materials Project"]}, "unpaired_electrons": {"+1": 1, "0": 0}, "capture_of_a_carrier": {"charge_before": 1, "captures": "electron", "zero_phonon_line_eV": 5.84, "relaxation_energy_eV": 2.75, "mean_phonon_energy_meV": 48, "huang_rhys_factor": 57.2, "classical_barrier_to_nonradiative_capture_eV": 0.87, "emission_peak_if_radiative_eV": 3.09, "emission_width_at_300_K_eV": 1.0}}, "ground_state": {"method": "r²SCAN", "program": "our DFT code", "energy_above_hull_meV_per_atom": 13, "magnetic_order": "none"}, "notes_on_the_results": {"notes": ["Aligned by the mean electrostatic potential, HSE06's valence-band top lies 1.22 eV below r²SCAN's, and its conduction-band bottom 0.50 eV above r²SCAN's, whose gap is 6.03 eV with the supercell's settings. Unless it is said below, a deep level stays put while those edges move, so its depth changes by that edge's shift.", "The formation energies and levels are from single points in our DFT code with r²SCAN, at the same k-point, on the structures that VASP relaxed: the perfect cell's and the defect's at charges of +2, +1, 0, −1 and −2, and also as the trapped hole distorts it. The elements' energies are our DFT code's too, as the chemical potentials are. The structures, the spins, the orbitals that decide which states count and the relaxation that follows a capture are VASP's. So are r²SCAN's own gap and band edges above, and the energy by which the perfect crystal traps a carrier, which therefore compares only roughly with the energies here.", "At the level (+1/0) the hole is localised on a pair of F that were 2.78 Å apart. Its energy is taken from the orbital that it empties, in the distorted cell with that orbital filled, since r²SCAN would spread it out, and moves with the valence-band top from r²SCAN to HSE06.", "At a charge of 0, it has 8 F at 2.09 to 2.38 Å, where Ca had 8 F at 2.32 to 2.37 Å. At a charge of −2, it has 8 F at 2.69 to 2.74 Å, where Ca had 8 F at 2.32 to 2.37 Å. At a charge of +1 the defect has the localised hole. It is shared by two F, which close from 2.78 to 2.00 Å and hold 60% and 36% of its orbital.", "These energies put the crystal 13 meV per atom above its competing phases of other formulas, which is within the functional's error, so it is taken as level with them, which narrows the chemical potentials' range or fixes them.", "At a charge of +1 the defect can capture an electron from the conduction-band bottom, which frees 5.84 eV. The atoms then move, by 8.6 amu^½ Å in mass-weighted distance, and give 2.75 eV to phonons, so the emission peaks at 3.09 eV. Of that relaxation, 0.76 eV is the correction for the cell's size, mostly for the ions' polarisation beyond it. The motion and its forces are only those within the cell. By the forces that set off that motion, the phonons' mean energy is 48 meV, and so the Huang–Rhys factor is 57. That makes the band 0.86 eV wide at half its height in the cold, and 1.00 eV at 300 K. The two states' parabolas cross 0.87 eV up, which is the classical barrier to capture without light. Any error in HSE06's gap passes into these energies. Stiff modes rule the phonons' mean energy, so the Huang–Rhys factor is a lower bound. The electron is taken from its band's edge, though by this method it first traps itself in this crystal, by 0.63 eV, which would lower the zero-phonon line by as much. In our tests in GaN, this method's emission peaks were 0.15 to 0.9 eV too low.", "These further numbers aren't settled. A state at a charge of +2 isn't counted, since this method can't put a further, loosely held hole on the same footing as the trapped first one. If it is counted, then by r²SCAN's own states, at +2, +1, 0, −1 and −2, without the trapped one, (+2/0) lies 0.27 eV above the valence-band top. A carrier in a wide orbital is counted from its band edge there, and moves with it from r²SCAN to HSE06. The energy of so spread a hole depends on the cell. At its one k-point, the perfect crystal's highest filled level lies 0.07 eV below the valence-band top.", "At a charge of −2, but for the move of the conduction-band bottom to HSE06's, electrons are bound hardly more deeply than in the perfect crystal, if at all, and may lie on the host. So that charge isn't counted. By this method a hole also traps itself in the perfect crystal, by 1.55 eV, so no more than the rest of its depth binds it to the defect. Whether a charge more negative than 0 is stable isn't known, since that turns on an energy that this method can't give.", "These numbers aren't settled, and are only for information. With the Fermi level at the valence-band top, the formation energy came out at 7.95 eV at a charge of −1 and 14.35 eV at −2. Counted from the valence-band top, the runs put the level (0/−2) at 6.84 eV.", "F₂ is taken as no richer than at 1000 K and 1 bar, and all else is at 0 K. With the Fermi level less than 1.24 eV above the valence-band top its energy is below zero, so it would form until it had pushed the Fermi level back.", "The remaining notes are on the crystal's structure and ground state.", "Learned potentials relaxed some other structures of this formula and put them higher, and DFT didn't calculate them, so one may still be lower."]}, "run_times": {"this_property": ["Our DFT code, r²SCAN single point, 8 runs: from 7 s (12 atoms, 75 k-points) to 86 s (60 atoms, 1 k-point, spin-polarised, charged cell) on 4 vCPUs, summing to 6.3 min.", "Our DFT code, HSE06 single point (12 atoms, 32 k-points): 13 s on 16 vCPUs (AMD EPYC).", "Our DFT code, r²SCAN single point with band energies, 2 runs (12 atoms, 128 k-points): 6 s (bands at 4 k-points) and 23 s (bands at 15 k-points) on 4 vCPUs.", "Our DFT code, r²SCAN DFPT Γ-point phonons, permittivity and Born charges with their ground state (12 atoms, 75 k-points, further k-points of its own for the field's response): 14 s on 16 vCPUs (AMD EPYC).", "pydefect, finite-size charge corrections, 27 runs: 2 to 4 s each on 4 vCPUs, summing to 63 s.", "Its runs, timed or not, include those on the perfect crystal, and any on an element, but not those behind its hull of competing phases."]}}